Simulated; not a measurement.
{"formula": "Fe13Co2", "space_group": "C2/m", "property": "relaxed structure and formation energy", "method": {"name": "r²SCAN", "program": "dft", "known_error": "On magnetic metals in our tests, it missed measured formation enthalpies by 0.08 eV per atom and volumes by 2% on average. Its competing phases and elements may have used one too. Put on one zero, their energies agreed within 0.13 meV per atom in nine of ten, but about one magnetic run in fifty ended in another state."}, "notes": ["A learned potential took the relaxation's first steps, and DFT finished it. No distortion of lower symmetry was looked for, except any that an order of spins or orbitals brings, so the crystal may be unstable against one.", "The hull is built from a list of measured and predicted phases of these elements, in the same method. Most of those were relaxed by a learned potential and then loosely by DFT, which in a few left the potential's cell as it was.", "In our tests the cohesive energies of 22 transition metals missed by 0.4 eV per atom on average, and a compound carries its elements' errors in proportion.", "The states at the Fermi level are averaged over about 0.1 eV.", "A label such as Fe1 counts that element's sites, in the structure's order.", "The formation energy is relative to ferromagnetic bcc Fe and ferromagnetic fcc Co (lower in r²SCAN than its usual form).", "Our list of phases has no other structure of this formula, so none was compared.", "r²SCAN puts the magnetic metals Cr, Fe and Co too low in energy beside many of their compounds, so one that has been made can seem unstable, most of all where that element is among its competing phases. In our tests, the formation energies of CoSb, Co₂P, Zr₂Co, HfCo₂, FeGe, FeSi and Cr₃Si lay about 0.1 to 0.2 eV per atom above measured ones, but those of Pt's alloys with Cr or Fe (CrPt₃, FePt, FePt₃ and Fe₃Pt) lay about as far below.", "r²SCAN can give a metal moments that are too large, or that the real one lacks, and can choose the wrong order."], "values": {"formation_energy_eV_per_atom": -0.065, "energy_above_hull_meV_per_atom": 7, "cohesive_energy_eV_per_atom": 4.74, "band_gap_eV": 0.0, "states_at_fermi_level_per_eV_per_atom": 0.67, "unenhanced_sommerfeld_coefficient_mJ_per_K2_per_mol_of_atoms": 1.59, "density_g_per_cm3": 8.07, "volume_Å3_per_atom": 11.58, "magnetic_order": "ferromagnetic", "kind_of_order_is_decided_in_this_method": true, "net_moment_μB_per_formula_unit": 37.9, "dimensions_of_bonding": 3, "is_polar": false, "nearest_neighbours_Å": {"Fe–Co": 2.45, "Fe–Fe": 2.45}, "neighbours": {"Fe1": "2 Co at 2.46 Å and 12 Fe (6 at 2.46, 2 at 2.85 and 4 at 2.86 Å)", "Fe2 and Fe6": "13 Fe (7 at 2.45 to 2.51 and 6 at 2.83 to 2.88 Å) and 1 Co at 2.45 Å", "Fe3": "11 Fe (8 at 2.45 to 2.48 and 3 at 2.81 to 2.85 Å) and 3 Co at 2.86 Å", "Fe4": "3 Co (2 at 2.45 and 1 at 2.90 Å) and 11 Fe (6 at 2.46 to 2.51 and 5 at 2.81 to 2.83 Å)", "Fe5": "11 Fe (5 at 2.45 to 2.50 and 6 at 2.81 to 2.86 Å) and 3 Co at 2.46 Å", "Fe7": "12 Fe (8 at 2.45 to 2.50 and 4 at 2.81 to 2.87 Å) and 2 Co at 2.86 Å", "Co": "14 Fe (8 at 2.45 to 2.46 and 6 at 2.86 to 2.90 Å)"}, "lowest_mixture_of_other_formulas": [{"formula": "Fe4Co", "space_group": "I4/mmm", "share_of_atoms": 0.667, "formation_energy_eV_per_atom": -0.109, "structure_is_from": "Alexandria"}, {"formula": "Fe", "share_of_atoms": 0.333}], "energy_above_that_mixture_meV_per_atom": 7}, "structure": {"cell": {"a": 12.072, "b": 4.029, "c": 7.426, "beta": 105.92}, "sites": [["Fe", "2a", 0, 0, 0], ["Fe", "4i", 0.0681, 0, 0.3991], ["Fe", "4i", 0.1313, 0, 0.7981], ["Fe", "4i", 0.2677, 0, 0.6049], ["Fe", "4i", 0.3318, 0, 0.999], ["Fe", "4i", 0.3981, 0, 0.3991], ["Fe", "4i", 0.469, 0, 0.8014], ["Co", "4i", 0.1998, 0, 0.1993]], "relaxed_in": "r²SCAN", "before_relaxation": {"source": "a calculated one from the Alexandria database", "space_group": "C2/m", "cell": {"a": 12.056, "b": 4.013, "c": 7.415, "beta": 105.76}, "sites": [["Fe", "2a", 0, 0, 0], ["Fe", "4i", 0.067, 0, 0.399], ["Fe", "4i", 0.1328, 0, 0.7994], ["Fe", "4i", 0.2671, 0, 0.6026], ["Fe", "4i", 0.3331, 0, 0.9997], ["Fe", "4i", 0.3992, 0, 0.3989], ["Fe", "4i", 0.4673, 0, 0.8], ["Co", "4i", 0.2001, 0, 0.1999]]}}, "notes_on_the_results": {"notes": ["The relaxed crystal is itself among the listed phases, one from Alexandria."]}, "run_times": {"relaxation_and_ground_state": ["The learned potential PET-OMat, first guess at the structure, which DFT may not use (15 atoms): 11 s on 4 vCPUs (AMD EPYC).", "r²SCAN single point, 8 runs (spin-polarised): from 6 s (15 atoms, 60 k-points) to 54 s (15 atoms, 576 k-points) on 16 vCPUs, summing to 2.5 min.", "r²SCAN single point, 35 runs: from 29 s (15 atoms, 288 k-points, spin-polarised, light settings) to 5.2 min (15 atoms, 576 k-points, spin-polarised) on 4 vCPUs, summing to 48 min.", "r²SCAN single point (60 atoms, 72 k-points, spin-polarised, light settings): 4 s on one H100 GPU.", "r²SCAN relaxation, 2 runs (15 atoms, spin-polarised): 50 s (225 k-points, 6 steps) and 69 s (576 k-points, 5 steps) on 16 vCPUs (Intel Xeon).", "r²SCAN relaxation, 2 runs (15 atoms, 225 k-points, spin-polarised): 1.8 min (7 steps) and 3.5 min (5 steps) on 4 vCPUs (Intel Xeon Platinum 8488C).", "r²SCAN single point, with its SCF unconverged, 4 runs (15 atoms, 288 k-points, spin-polarised, light settings): 8.2 to 22 min each on 4 vCPUs, summing to 61 min.", "r²SCAN single point, with its SCF unconverged (30 atoms, 144 k-points, spin-polarised, light settings): 8.3 min on 16 vCPUs (AMD EPYC).", "r²SCAN single point, 3 runs (15 atoms, 288 k-points, spin-polarised, light settings): 1.9 to 2.7 min each on 32 vCPUs (AMD EPYC), summing to 6.7 min.", "r²SCAN single point, 3 runs (spin-polarised, light settings): from 53 s (15 atoms, 288 k-points) to 5.1 min (30 atoms, 144 k-points) on one H100 GPU, summing to 10 min.", "r²SCAN single point with band energies, 2 runs (15 atoms, 576 k-points, spin-polarised): 71 s (bands at 185 k-points) and 2.8 min (bands at 184 k-points) on 16 vCPUs (Intel Xeon).", "Together these used 16 vCPU-hours and 10 min of an H100."]}}